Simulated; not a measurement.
{"film": "Rh", "face": "Rh(111)", "precursor": "Rh(acac)(CO)2", "co_reactants": ["O2", "NH3"], "abbreviations": {"Hacac": "acetylacetone (enol), C5H8O2", "acac": "acetylacetonate, C5H7O2"}, "about": "A calculated cycle of thermal atomic layer deposition (ALD), in growth on one face of the film itself, so it says nothing of nucleation on another material. Its values are calculated, and use a measurement only where they say so. The precursor and the process may never have been tried, and volatility wasn't calculated. * marks an adsorbed species, (g) a gas and (s) a solid. Formulas show which atoms are joined, and no multiple bonds.", "caveat": "In rev-vdW-DF2's tests of this slab with Cl, CO and an adatom, a finer k-mesh than the energies' moved an energy of adsorption by up to 0.01 eV (0.6%), a wider cell (where the site was the same) by 0.04 eV (2.1%), and more held layers by 0.06 eV (3.0%), where the percentages are of those energies' mean size. The clean slab has no moment in rev-vdW-DF2, but r²SCAN+rVV10 has a magnetic state that is 3 meV an atom lower, which isn't used.", "series": ["Thermal ALD on Rh(111) with O2 and then NH3, in which the metal's precursor changes", "Thermal ALD on Rh(111) from Rh(acac)(CO)2, in which the co-reactant changes", "Thermal ALD from Rh(acac)(CO)2 and O2 and then NH3, in which the film or its face changes"], "conditions": "Rh(acac)(CO)2 at 10 Pa for 2 s, then O2 at 100 Pa for 10 s, then NH3 at 100 Pa for 10 s, each followed by 5 s in vacuum.", "method": {"slab": "The slab was cut from the crystal at rev-vdW-DF2's lattice (a = 3.811 Å), and is 6.6 Å thick, with its lowest 50% of atoms held.", "dft": "Plane-wave PAW DFT in our DFT code. Each adsorbed fragment and each step was calculated alone on a slab about 11 to 14 Å wide. Learned potentials proposed poses and paths, and rev-vdW-DF2 gave the structures and the adsorbates' harmonic vibrations. r²SCAN+rVV10, optB88-vdW and RPBE are single points on those. optB88-vdW is close kin to rev-vdW-DF2, so their agreement shows little. RPBE has no dispersion, and can leave a molecule unbound on those structures, which acts as a false barrier to its landing, so its kinetics means little for bulky precursors.", "network": "The steps were listed by rule: the loss of each ligand, the scissions of small fragments, chosen transfers of H and of ligands, and the ways to volatile products. A step outside that list may be faster. A metal complex or silane that any of our cycles doses is taken only in the pose in which it lands, even where a step makes it on the face. Some have a form that is lower by 0.2 to about 2 eV, so such a step can be far too slow. A larger ligand breaks down only by the one or two routes that a rough search with the learned potential PET-MAD found easiest, and takes H in one order. That choice matters: for one Ru precursor, adding other cycles' carbon fragments cut the growth 7 to 600 times, and the precursor's own deposition thousands of times.", "rates": "Harmonic transition-state theory, on the adsorbates' own modes less a saddle's lowest, with those under 50 cm⁻¹ raised to that, and ideal gases with their full entropy. There's no tunnelling, and equivalent paths count once. Diffusion and a molecule's landing in its adsorbed state are assumed to have no barrier. An atom joins or leaves a solid, with no barrier, as a bare adatom. On a flat face a lone one usually lies well above the solid, so the last ligand may leave more easily at a real step or island. A metal atom can also do so with one of the face's O, as at a kink, and in a further run with one halogen. Either can give etching, which may or may not be real. Where DFT's layers of a compound film's own elements, or of Al or Zn, gather into islands, atoms also pass straight between those and the solids, which can speed etching as well as growth, though a step's values are a lone adatom's. Other atoms first have to leave theirs.", "simulation": "Our own mean-field rate equations, with 15 sites a nm² and nothing fitted to measurements, ran from the clean face for up to 100 cycles. Residues can go on building up for thousands, so even a growth that isn't marked as still changing may later fall, or stop. By-products never return, one with a metal, Si or B but no C or H leaves no faster than its vapour pressure in that functional allows (where it isn't also a reactant, and the calculated solids and 100 Pa of O2 can make it up; RPBE's is often many powers of ten above the others', and can give false etching), and the face keeps its structure. In a cycle, residues stay on top and block the face, and a solid that their chemical potentials favour is only noted. The precursor was also run by itself, on the steps that all its cycles on this face share, and once more with its metal's carbides, nitrides, oxides and phosphides free to grow and one atomic layer of the film within reach. Any carbon of its own can also become graphite, with no barrier, in a third such run, and in no other. In those three its own O, and its N except on a nitride, are crowded as its other fragments are. No other solid has a surface of its own, so the model can miss the growth of an oxide that ends a real window. The cycles ended sooner only where they repeated exactly, or were very slow to integrate. Any others are marked as still changing if their deposit varied by over 5% plus 0.005 atoms a nm² in the last 30, unless they swing. A swing's mean can depend on the time steps. Bare foreign adatoms that are under 1e-20 a site name no solid, unless the face also holds islands of them, or bare carbon chains.", "crowding": "A fragment's binding weakens as in DFT's layers of it, or of one with the same two or more atoms other than H, and steeply beyond the densest, which a small cell can make too sharp for a large ligand. Any other, and NH3, is raised by the layer's spreading pressure times its van der Waals footprint, and if it's volatile by at most its binding. Any attraction in DFT's layers is left out, unless single atoms gather into islands. A gas with a calculated vapour pressure counts as volatile above 1e-4 Pa, a sharp switch that can itself start or stop the growth. Only this cycle's own layers lend their curves, so another cycle on this face may crowd the same fragment differently. A molecule that may lie on top of the layer takes almost no room, so one that evaporates slowly can pile up past a layer. A metal complex's saddle is raised as its reactants are, and any other by the mean of its two sides. There are no hydrogen bonds between unlike species, so NH3 and H2O are hindered too much. In 5678 of our rev-vdW-DF2 calculations of a fragment or a saddle in a layer of another, made after this rule was chosen, the mean rise was 0.52 eV, and 0.80 eV by this rule, whose mean error was 0.50 eV (77% of the rises' mean size). 40% of those layers were of O, CO, Cl or F, and 75% on pure metals. A full layer can jam, since a step's products need their whole size in it, which can give a false lack of growth. Growth can be very sensitive to those sizes: making one residue 7% smaller cut one cycle's a hundredfold, and giving fragments that differ only in H their own sizes, in place of one, moved some onsets by over 200 K, in several functionals alike. The model also assumes that H crowds only H, that bare metal atoms crowd only each other, that a co-reactant's own O, N, halogen, Si, B, Al or Zn species crowd only each other (but for O beside a halide or oxide precursor), and that all the rest crowd each other. In DFT's layers those groups do crowd each other. The assumption stands in for a real layer's defects and for reactions on top of it, so the groups' amounts can add up to more than a real face holds. One further run has a single group. Where a layer was calculated in two cells, and its lone fragment binds more strongly in the wider one than in the narrower, that gain is left out, as is any smaller repulsion."}, "checks_against_measurements": ["This model missed our pass mark against published processes (70% of each outcome right, and temperatures within 50 K, better than guessing their median and 75% in order). So did an earlier version, whose cases guided its changes. It ran at its own doses, on flat faces, and is fitted to no case, but wasn't built blind to any. Growth counted, self-limited or not, at any temperature that the paper tried, unless one foreign solid stayed favoured. The figures are rev-vdW-DF2's. Its new cases are too few for a pass. Of 6 processes that grew the metal, it grew it in 3, but all of those are just old cases with one more dose. In 6 that grew an oxide or a nitride, it grew no metal, but nothing else either. For 7 precursors, its temperatures of decomposition were a mean 219 K from the published ones (42% of the absolute temperature; +162 K with its sign), or 120 K (23%; +40 K) if their carbon can become graphite, against 85 K for guessing their median. Many of the published ones are only upper bounds, and one is disputed. On the old cases, which are no test of the changes, it grew the metal in 19 of the 24 that did (RPBE in 4, and rev-vdW-DF2 in 2 if every adsorbate crowds every other), and wrongly in 3 of the 11 that didn't. It was off by 78 K (16%; +58 K) in 18 lowest reported temperatures of growth, against 47 K for guessing, and by 267 K (50%; +255 K) in 8 of decomposition, or 126 K (24%; +37 K) with graphite, against 86 K. Temperatures outside 50 to 650 °C count as those ends, and without graphite 9 of the 15 precursors didn't decompose below 650 °C. Most of the processes that grew the metal burn the ligands of Ru, Rh or Ir, and none confirms the model's growth from a chloride, or of a silicide or an aluminide.", "Against the tabulated enthalpies of 26 whole reactions of 12 precursors (halides, carbonyls and RuO₄), for each molecule of precursor, the mean absolute error was 1.57 eV (47% of the mean size) in rev-vdW-DF2, 1.59 (47%) in r²SCAN+rVV10, 1.94 (57%) in optB88-vdW and 1.76 (52%) in RPBE. Every one was too far uphill in every method, so the methods' spread doesn't show this error. VASP repeated three of them in all but RPBE, and was a further 0.05 to 0.36 eV uphill (2% to 13% of the error). In rev-vdW-DF2, 93 differences between them of over 0.3 eV (5.1 on average) were 15% off, and 95% had the right sign. So rev-vdW-DF2 missed our pass mark (0.5 eV and 15%). For 3 that burn two precursors' ligands, the mean absolute error was 5.53 eV (8.9% of the mean size) in rev-vdW-DF2, 4.46 (7.1%) in r²SCAN+rVV10, 5.67 (9.1%) in optB88-vdW and 4.88 (7.8%) in RPBE. So rev-vdW-DF2 missed our pass mark (the same).", "Against 15 barriers of small molecules on Ru, Rh, Ir and NiAl, derived from measurements (three are those of functionals that match molecular beams, one of them RPBE), the mean absolute error was 0.41 eV (46% of the mean size) in rev-vdW-DF2, 0.50 (55%) in r²SCAN+rVV10, 0.35 (39%) in optB88-vdW and 0.16 (18%) in RPBE. On average rev-vdW-DF2 put the 7 from the gas 0.56 eV (77%) too low, the 5 splittings on the surface 0.29 eV (31%) too low and the 3 recombinations 0.28 eV (22%) too high. In rev-vdW-DF2, 29 differences between them of over 0.2 eV (0.87 on average) were 58% off, and 86% had the right sign. So rev-vdW-DF2 missed our pass mark (0.2 eV and 25%, with differences under 50% off and 85% right in sign). RPBE met it. Trends between faces are barely tested. No measured case had a halogen, a precursor or a large ligand, or was on Mo or a silicide.", "Against 9 binding energies of H, O and small molecules on Ru, Rh and Ir, derived from measurements, the mean absolute error was 0.33 eV (29% of the mean size) in rev-vdW-DF2, 0.49 (43%) in r²SCAN+rVV10, 0.33 (29%) in optB88-vdW and 0.29 (25%) in RPBE. In rev-vdW-DF2, all of them were too strong. RPBE's error is mostly that of NH₃ and two alkanes, which it binds too weakly or not at all. In rev-vdW-DF2, 7 differences between them of over 0.2 eV (0.61 on average) were 25% off, and 100% had the right sign. So rev-vdW-DF2 missed our pass mark (0.2 eV and 25%, with differences under 50% off and 85% right in sign). Trends between faces are barely tested. No measured case had a halogen, a precursor or a large ligand, or was on Mo or a compound."], "this_network": {"fragments": 78, "steps": {"with a saddle": 150, "with an estimated top": 1, "left out for want of a value": 1}, "layers": 17, "left_out": ["CH2* + O* → CH* + OH*"]}, "how_steps_are_given": "Each functional's list is the reaction energy and the barrier (electronic, in eV), and log10 of the rate constant per second at 200, 300 and 400 °C. All are for the bare face, and count from reactants that lie apart, so crowding changes them. A rate is the constant times each reactant's coverage, and a landing's is for one site at its dose's pressure. The bonds and the prefactor are rev-vdW-DF2's, and the prefactor goes with the electronic barrier at 300 °C. The lists of fastest steps rank only scissions, chosen transfers and desorption, and not additions or most other reverse steps, which may be faster.", "cycle": {"simulation": "rev-vdW-DF2's at 200 °C", "outcome": "self-limited growth", "its last cycle's balance for each Rh atom, to two figures, without traces but with side reactions, which an endless supply of gas can make huge": "Rh(acac)(CO)2(g) + 4.6 O2(g) → Rh(s) + 5.1 CO2(g) + 1.9 CO(g) + 2.4 H2(g) + 1.1 H2O(g)", "route": "One closed route along that cycle's net flows, for one unit of Rh. Others run beside it, so its net reaction needn't be the balance. On balance this route takes up no NH3.", "net": {"reaction": "Rh(acac)(CO)2(g) + 5 O2(g) → Rh(s) + 7 CO2(g) + 7/2 H2(g)", "electronic energy, and free energy at 200, 300 and 400 °C with each gas at 1 bar, in eV": {"rev-vdW-DF2": [-20.1, -22.98, -23.47, -23.97], "r²SCAN+rVV10": [-19.55, -22.43, -22.92, -23.41], "optB88-vdW": [-20.1, -22.98, -23.47, -23.97], "RPBE": [-19.88, -22.76, -23.25, -23.75]}, "agreement": "The functionals agree on the sign at 300 °C, where they differ by up to 0.55 eV, or 2% of its mean size.", "by_other_methods": {"about": "Enthalpy at 298 K, partly from measurement. The gases and the solid's free atoms are in each method, in Gaussians, with rev-vdW-DF2's vibrations. The atoms condense by their elements' measured enthalpies of sublimation (CRC Handbook, 2000), and a compound forms from its elements in rev-vdW-DF2. It has no spin–orbit coupling, whose lowering of a heavy atom would put deposition further downhill. No rate or simulation uses it. Against the tabulated enthalpies of 12 reductions of gaseous halides and oxides by H₂, the mean absolute error was 0.46 eV (20% of the mean size) in ωB97M-V, 0.55 (23%) in ωB97M(2) and 0.35 (15%) in CCSD(T). So ωB97M-V missed our pass mark (0.5 eV and 15%). On the 26 reactions by which the slabs' methods were checked, the mean absolute error was 0.72 eV (21% of the mean size) in ωB97M-V, 0.85 (25%) in ωB97M(2) and 0.32 (9.4%) in CCSD(T). On the 3 that burn ligands, the mean absolute error was 1.68 eV (2.7% of the mean size) in ωB97M-V, 1.68 (2.7%) in ωB97M(2) and 0.32 (2.1%) in CCSD(T) (on the 1 that gave a value). No scored case had Rh or Ir.", "enthalpy_at_25_°C_eV": {"CCSD(T)": -21.63, "ωB97M-V": -21.59, "ωB97M(2)": -21.29}}}, "doses": [{"dose": "Rh(acac)(CO)2", "sum": "Rh(acac)(CO)2(g) + 4 O* → Rh(s) + 4 CO2(g) + 2 H2(g) + 3 CH*", "steps": [{"step": "Rh(acac)(CO)2(g) → Rh(acac)(CO)2*", "rev-vdW-DF2": [-3.27, 0.0, 3.7, 3.7, 3.6], "r²SCAN+rVV10": [-3.95, 0.0, 3.7, 3.7, 3.6], "optB88-vdW": [-3.27, 0.0, 3.7, 3.7, 3.6], "RPBE": [-0.67, 0.0, 3.7, 3.1, 2.4]}, {"step": "Rh(acac)(CO)2* → Rh(CH3C(O)CHC(CH2)O)(CO)2* + H*", "rev-vdW-DF2": [-0.44, 0.35, 10.5, 10.9, 11.2], "r²SCAN+rVV10": [-0.55, 0.33, 10.7, 11.1, 11.4], "optB88-vdW": [-0.37, 0.43, 9.6, 10.2, 10.6], "RPBE": [-0.31, 0.42, 9.7, 10.3, 10.7], "bonds_at_the_saddle": "C–H 1.41 Å", "log10_prefactor": 14.0}, {"step": "Rh(CH3C(O)CHC(CH2)O)(CO)2* → Rh(CO)2* + CH3C(O)CHC(CH2)O*", "note": "Its top is the highest of several saddles.", "rev-vdW-DF2": [0.36, 1.0, 3.4, 5.2, 6.5], "r²SCAN+rVV10": [0.27, 1.09, 2.4, 4.4, 5.8], "optB88-vdW": [0.47, 1.01, 3.3, 5.2, 6.5], "RPBE": [0.46, 0.9, 4.5, 6.1, 7.3], "bonds_at_the_saddle": "Rh–O 2.11 Å", "log10_prefactor": 14.0}, {"step": "CH3C(O)CHC(CH2)O* → CH2C(O)CHC(CH2)O* + H*", "rev-vdW-DF2": [-0.4, 0.26, 10.7, 10.9, 11.1], "r²SCAN+rVV10": [-0.52, 0.2, 11.3, 11.4, 11.6], "optB88-vdW": [-0.29, 0.39, 9.3, 9.8, 10.2], "RPBE": [-0.12, 0.52, 7.9, 8.7, 9.2], "bonds_at_the_saddle": "C–H 1.44 Å", "log10_prefactor": 13.2}, {"step": "CH2C(O)CHC(CH2)O* → CH2C(O)CHC(CH)O* + H*", "rev-vdW-DF2": [0.54, 1.13, 3.2, 5.1, 6.4], "r²SCAN+rVV10": [0.63, 1.24, 2.0, 4.1, 5.5], "optB88-vdW": [0.62, 1.2, 2.4, 4.4, 5.8], "RPBE": [0.38, 0.99, 4.7, 6.3, 7.4], "bonds_at_the_saddle": "C–H 1.58 Å", "log10_prefactor": 15.0}, {"step": "CH2C(O)CHC(CH)O* → CH2C(O)CHCO* + CH*", "rev-vdW-DF2": [-0.68, 0.52, 7.8, 8.7, 9.4], "r²SCAN+rVV10": [-0.86, 0.52, 7.8, 8.7, 9.4], "optB88-vdW": [-0.59, 0.6, 7.0, 8.1, 8.8], "RPBE": [-0.45, 0.65, 6.4, 7.6, 8.4], "bonds_at_the_saddle": "C–C 1.82 Å", "log10_prefactor": 13.3}, {"step": "CH2C(O)CHCO* → CH2C(CH)O* + CO*", "rev-vdW-DF2": [-0.26, 0.82, 5.4, 6.9, 7.9], "r²SCAN+rVV10": [-0.28, 0.91, 4.4, 6.1, 7.3], "optB88-vdW": [-0.23, 0.81, 5.5, 7.0, 8.0], "RPBE": [-0.44, 0.6, 7.7, 8.8, 9.6], "bonds_at_the_saddle": "C–C 1.83 Å", "log10_prefactor": 14.1}, {"step": "CH2C(CH)O* → CH2C(C)O* + H*", "rev-vdW-DF2": [-0.1, 0.45, 10.3, 10.9, 11.4], "r²SCAN+rVV10": [-0.17, 0.56, 9.1, 10.0, 10.6], "optB88-vdW": [-0.02, 0.47, 10.1, 10.8, 11.3], "RPBE": [-0.04, 0.23, 12.6, 12.9, 13.1], "bonds_at_the_saddle": "C–H 1.55 Å", "log10_prefactor": 14.9}, {"step": "Rh(CO)2* → Rh(CO)* + CO*", "rev-vdW-DF2": [0.16, 0.29, 10.0, 10.6, 11.0], "r²SCAN+rVV10": [0.25, 0.35, 9.4, 10.1, 10.5], "optB88-vdW": [0.13, 0.24, 10.6, 11.0, 11.4], "RPBE": [0.0, 0.12, 11.8, 12.0, 12.2], "bonds_at_the_saddle": "Rh–O 3.14 Å", "log10_prefactor": 13.1}, {"step": "CH2C(C)O* → CH2CO* + C*", "rev-vdW-DF2": [-0.29, 0.55, 8.4, 9.3, 10.0], "r²SCAN+rVV10": [-0.39, 0.65, 7.3, 8.5, 9.3], "optB88-vdW": [-0.27, 0.54, 8.5, 9.4, 10.1], "RPBE": [-0.27, 0.39, 10.1, 10.8, 11.2], "bonds_at_the_saddle": "C–C 1.99 Å", "log10_prefactor": 14.2}, {"step": "CH2CO* → CHCO* + H*", "rev-vdW-DF2": [-0.17, 0.5, 9.6, 10.3, 10.8], "r²SCAN+rVV10": [-0.14, 0.56, 8.9, 9.7, 10.3], "optB88-vdW": [-0.12, 0.55, 9.0, 9.8, 10.4], "RPBE": [-0.26, 0.4, 10.6, 11.2, 11.6], "bonds_at_the_saddle": "C–H 1.54 Å", "log10_prefactor": 14.7}, {"step": "CHCO* → CO* + CH*", "rev-vdW-DF2": [-1.19, 0.24, 11.0, 11.4, 11.7], "r²SCAN+rVV10": [-1.33, 0.2, 11.4, 11.8, 12.0], "optB88-vdW": [-1.13, 0.32, 10.1, 10.7, 11.0], "RPBE": [-1.11, 0.31, 10.2, 10.8, 11.1], "bonds_at_the_saddle": "C–C 1.59 Å", "log10_prefactor": 13.5}, {"step": "Rh(CO)* → Rh* + CO*", "rev-vdW-DF2": [0.14, 0.35, 9.2, 9.9, 10.3], "r²SCAN+rVV10": [0.17, 0.31, 9.6, 10.2, 10.6], "optB88-vdW": [0.18, 0.34, 9.3, 9.9, 10.4], "RPBE": [0.25, 0.42, 8.5, 9.3, 9.8], "bonds_at_the_saddle": "Rh–C 2.54 Å", "log10_prefactor": 12.9}, {"step": "CO* + O* → CO2*", "times": "4", "rev-vdW-DF2": [0.95, 1.43, -2.1, 0.6, 2.5], "r²SCAN+rVV10": [1.12, 1.54, -3.2, -0.3, 1.7], "optB88-vdW": [0.86, 1.39, -1.6, 1.0, 2.9], "RPBE": [0.38, 1.36, -1.2, 1.3, 3.1], "bonds_at_the_saddle": "O–C 1.78 Å", "log10_prefactor": 13.2}, {"step": "CO2* → CO2(g)", "times": "4", "rev-vdW-DF2": [0.17, 0.17, 12.3, 12.4, 12.5], "r²SCAN+rVV10": [0.27, 0.27, 11.3, 11.6, 11.8], "optB88-vdW": [0.23, 0.23, 11.7, 11.9, 12.1], "RPBE": [-0.11, 0.0, 13.0, 13.1, 13.1], "log10_prefactor": 14.0}, {"step": "C* + H* → CH*", "rev-vdW-DF2": [-0.28, 0.74, 5.5, 6.9, 7.8], "r²SCAN+rVV10": [-0.17, 0.82, 4.7, 6.2, 7.3], "optB88-vdW": [-0.35, 0.74, 5.5, 6.9, 7.9], "RPBE": [-0.37, 0.73, 5.6, 7.0, 8.0], "bonds_at_the_saddle": "C–H 1.61 Å", "log10_prefactor": 13.4}, {"step": "2 H* → H2*", "times": "2", "rev-vdW-DF2": [0.57, 0.59, 7.6, 8.9, 9.8], "r²SCAN+rVV10": [0.62, 0.63, 7.1, 8.5, 9.4], "optB88-vdW": [0.53, 0.57, 8.1, 9.3, 10.1], "RPBE": [0.53, 0.55, 8.1, 9.3, 10.1], "bonds_at_the_saddle": "H–H 1.17 Å", "log10_prefactor": 14.1}, {"step": "H2* → H2(g)", "times": "2", "rev-vdW-DF2": [0.47, 0.47, 9.4, 10.2, 10.7], "r²SCAN+rVV10": [0.65, 0.65, 7.4, 8.6, 9.3], "optB88-vdW": [0.39, 0.39, 10.3, 10.9, 11.3], "RPBE": [0.22, 0.22, 12.0, 12.3, 12.6], "log10_prefactor": 14.3}, {"step": "Rh* → Rh(s)", "reaction_energy_eV": {"rev-vdW-DF2": -1.55, "r²SCAN+rVV10": -1.62, "optB88-vdW": -1.47, "RPBE": -1.36}}]}, {"dose": "O2", "sum": "5 O2(g) + 3 CH* → 3 CO2(g) + 3/2 H2(g) + 4 O*", "steps": [{"step": "O2(g) → O2*", "times": "5", "rev-vdW-DF2": [-1.7, 0.0, 5.2, 5.1, 5.1], "r²SCAN+rVV10": [-1.71, 0.0, 5.2, 5.1, 5.1], "optB88-vdW": [-1.73, 0.0, 5.2, 5.1, 5.1], "RPBE": [-0.92, 0.0, 5.2, 5.1, 5.1]}, {"step": "O2* → 2 O*", "times": "5", "rev-vdW-DF2": [-2.72, 0.09, 12.3, 12.4, 12.5], "r²SCAN+rVV10": [-2.93, 0.15, 11.6, 11.9, 12.0], "optB88-vdW": [-2.72, 0.08, 12.4, 12.5, 12.6], "RPBE": [-2.58, 0.11, 12.0, 12.2, 12.3], "bonds_at_the_saddle": "O–O 1.65 Å", "log10_prefactor": 13.2}, {"step": "CH* + O* → HCO*", "times": "3", "rev-vdW-DF2": [0.4, 1.68, -4.6, -1.5, 0.7], "r²SCAN+rVV10": [0.52, 1.84, -6.3, -2.9, -0.4], "optB88-vdW": [0.36, 1.69, -4.6, -1.5, 0.7], "RPBE": [0.28, 1.66, -4.4, -1.3, 0.9], "bonds_at_the_saddle": "C–O 1.81 Å", "log10_prefactor": 13.3}, {"step": "HCO* → CO* + H*", "times": "3", "rev-vdW-DF2": [-1.08, 0.34, 10.3, 10.8, 11.2], "r²SCAN+rVV10": [-1.15, 0.31, 10.7, 11.2, 11.5], "optB88-vdW": [-1.01, 0.39, 9.8, 10.4, 10.9], "RPBE": [-1.15, 0.35, 10.2, 10.8, 11.2], "bonds_at_the_saddle": "C–H 1.19 Å", "log10_prefactor": 13.9}, {"step": "CO* + O* → CO2*", "times": "3", "values": "as above"}, {"step": "CO2* → CO2(g)", "times": "3", "values": "as above"}, {"step": "2 H* → H2*, with no saddle by assumption", "times": "3/2", "note": "Many starts of H2* fell apart as they relaxed on the learned potential PET-MAD, so the simulation lets it split and rejoin with no saddle, beside any path that has one. DFT didn't test that.", "reaction_energy_eV": {"rev-vdW-DF2": 0.57, "r²SCAN+rVV10": 0.62, "optB88-vdW": 0.53, "RPBE": 0.53}}, {"step": "H2* → H2(g)", "times": "3/2", "values": "as above"}]}]}, "competing_reactions": {"fastest_steps_of_each_reactant_and_ligand": {"Rh(acac)(CO)2*": [{"step": "Rh(acac)(CO)2* → Rh(acac)(CO)* + CO*", "rev-vdW-DF2": [-0.12, 0.24, 10.6, 11.0, 11.3], "r²SCAN+rVV10": [-0.1, 0.23, 10.6, 11.1, 11.4], "optB88-vdW": [-0.08, 0.25, 10.5, 10.9, 11.3], "RPBE": [-0.17, 0.24, 10.6, 11.0, 11.3], "bonds_at_the_saddle": "Rh–C 2.66 Å", "log10_prefactor": 13.1}, {"step": "Rh(acac)(CO)2* → Rh(CH3C(O)CHC(CH2)O)(CO)2* + H*", "values": "as above"}, {"step": "Rh(acac)(CO)2* + O* → Rh(CH3C(O)CHC(CH2)O)(CO)2* + OH*", "rev-vdW-DF2": [-0.15, 0.93, 4.0, 5.5, 6.6], "r²SCAN+rVV10": [-0.26, 0.97, 3.5, 5.1, 6.2], "optB88-vdW": [-0.11, 0.93, 3.9, 5.4, 6.5], "RPBE": [-0.01, 0.96, 3.6, 5.2, 6.3], "bonds_at_the_saddle": "C–H 1.48 Å, H–O 1.14 Å", "log10_prefactor": 13.6}, {"step": "Rh(acac)(CO)2* → Rh(acac)(CO)2(g)", "rev-vdW-DF2": [3.27, 3.27, -15.3, -9.2, -5.0], "r²SCAN+rVV10": [3.95, 3.95, -22.5, -15.2, -10.1], "optB88-vdW": [3.27, 3.27, -15.3, -9.3, -5.0], "RPBE": [0.67, 0.67, 12.4, 13.1, 13.1], "log10_prefactor": 19.5}], "O2*": [{"step": "O2* → 2 O*", "values": "as above"}, {"step": "O2* → O2(g)", "rev-vdW-DF2": [1.7, 1.7, -1.0, 2.1, 4.2], "r²SCAN+rVV10": [1.71, 1.71, -1.1, 2.0, 4.1], "optB88-vdW": [1.73, 1.73, -1.3, 1.8, 3.9], "RPBE": [0.92, 0.92, 7.3, 8.9, 10.0], "log10_prefactor": 17.0}], "NH3*": [{"step": "NH3* → NH3(g)", "rev-vdW-DF2": [1.14, 1.14, 4.3, 6.2, 7.5], "r²SCAN+rVV10": [1.26, 1.26, 3.0, 5.1, 6.5], "optB88-vdW": [1.13, 1.13, 4.4, 6.2, 7.5], "RPBE": [0.59, 0.59, 10.1, 11.0, 11.6], "log10_prefactor": 16.2}, {"step": "acac* + NH3* → Hacac* + NH2*", "rev-vdW-DF2": [0.24, 0.91, 2.9, 4.5, 5.6], "r²SCAN+rVV10": [0.23, 0.92, 2.8, 4.3, 5.5], "optB88-vdW": [0.29, 0.9, 3.0, 4.6, 5.7], "RPBE": [0.36, 0.97, 2.2, 3.9, 5.1], "bonds_at_the_saddle": "N–H 1.76 Å, O–H 1.02 Å", "log10_prefactor": 12.5}, {"step": "NH3* + O* → NH2* + OH*", "rev-vdW-DF2": [0.42, 1.04, 2.2, 4.0, 5.2], "r²SCAN+rVV10": [0.34, 1.04, 2.1, 3.9, 5.2], "optB88-vdW": [0.44, 1.03, 2.2, 4.0, 5.3], "RPBE": [0.59, 1.06, 1.9, 3.7, 5.0], "bonds_at_the_saddle": "N–H 2.11 Å, H–O 0.99 Å", "log10_prefactor": 13.1}, {"step": "NH3* → NH2* + H*", "rev-vdW-DF2": [0.13, 1.37, -0.7, 1.6, 3.2], "r²SCAN+rVV10": [0.05, 1.38, -0.8, 1.5, 3.1], "optB88-vdW": [0.19, 1.42, -1.3, 1.1, 2.7], "RPBE": [0.29, 1.52, -2.3, 0.2, 2.0], "bonds_at_the_saddle": "N–H 1.43 Å", "log10_prefactor": 13.6}], "acac*": [{"step": "acac* → CH3C(O)CHC(CH2)O* + H*", "rev-vdW-DF2": [-0.29, 0.39, 10.5, 11.1, 11.4], "r²SCAN+rVV10": [-0.41, 0.32, 11.2, 11.6, 11.9], "optB88-vdW": [-0.25, 0.46, 9.8, 10.4, 10.9], "RPBE": [-0.26, 0.43, 10.1, 10.7, 11.2], "bonds_at_the_saddle": "C–H 1.42 Å", "log10_prefactor": 14.5}, {"step": "acac* + O* → CH3C(O)CHC(CH2)O* + OH*", "rev-vdW-DF2": [0.0, 1.11, 3.2, 5.0, 6.3], "r²SCAN+rVV10": [-0.12, 1.1, 3.3, 5.1, 6.4], "optB88-vdW": [0.01, 1.17, 2.5, 4.4, 5.8], "RPBE": [0.04, 1.17, 2.6, 4.5, 5.9], "bonds_at_the_saddle": "C–H 1.43 Å, H–O 1.35 Å", "log10_prefactor": 14.8}, {"step": "acac* + NH3* → Hacac* + NH2*", "values": "as above"}], "CO*": [{"step": "CO* → CO(g)", "rev-vdW-DF2": [2.1, 2.1, -5.7, -1.9, 0.7], "r²SCAN+rVV10": [2.3, 2.3, -7.8, -3.7, -0.8], "optB88-vdW": [2.0, 2.0, -4.6, -1.0, 1.5], "RPBE": [1.58, 1.58, -0.2, 2.7, 4.6], "log10_prefactor": 16.6}, {"step": "CO* → C* + O*", "rev-vdW-DF2": [0.96, 2.8, -16.9, -11.8, -8.2], "r²SCAN+rVV10": [0.79, 2.83, -17.2, -12.1, -8.4], "optB88-vdW": [1.0, 2.84, -17.4, -12.2, -8.5], "RPBE": [1.24, 3.04, -19.5, -13.9, -10.0], "bonds_at_the_saddle": "C–O 1.86 Å", "log10_prefactor": 12.8}]}, "the_precursor_alone": {"about": "One dose and purge of the precursor on the clean face at 400 °C, in rev-vdW-DF2's simulation.", "gases_given_off_less_taken_up_per_nm2": {"CO(g)": 180, "H2(g)": 93, "C2H2(g)": 57, "Rh(acac)(CO)2(g)": -51, "CH2CO(g)": 30}, "left_on_each_nm2": {"C2*": 4.8, "C*": 1.1, "CHC*": 0.07}, "one_of_its_routes": "Rh(acac)(CO)2(g) → Rh(s) + CH2CO(g) + C2H2(g) + 3 CO(g) + 3/2 H2(g)", "steps": [{"step": "Rh(acac)(CO)2(g) → Rh(acac)(CO)2*", "values": "as above"}, {"step": "Rh(acac)(CO)2* → Rh(CH3C(O)CHC(CH2)O)(CO)2* + H*", "values": "as above"}, {"step": "Rh(CH3C(O)CHC(CH2)O)(CO)2* → Rh(CO)2* + CH3C(O)CHC(CH2)O*", "values": "as above"}, {"step": "CH3C(O)CHC(CH2)O* → CH2C(O)CHC(CH2)O* + H*", "values": "as above"}, {"step": "CH2C(O)CHC(CH2)O* → CH2C(O)CHC(CH)O* + H*", "values": "as above"}, {"step": "CH2C(O)CHC(CH)O* → CH2C(O)CHCO* + CH*", "values": "as above"}, {"step": "CH2C(O)CHCO* → CH2C(CH)O* + CO*", "values": "as above"}, {"step": "CH2C(CH)O* → CH2C(C)O* + H*", "values": "as above"}, {"step": "Rh(CO)2* → Rh(CO)* + CO*", "values": "as above"}, {"step": "CH2C(C)O* → CH2CO* + C*", "values": "as above"}, {"step": "CH2CO* → CH2CO(g)", "rev-vdW-DF2": [1.78, 1.78, -0.5, 2.7, 4.9], "r²SCAN+rVV10": [2.08, 2.08, -3.7, 0.0, 2.6], "optB88-vdW": [1.71, 1.71, 0.2, 3.3, 5.4], "RPBE": [0.81, 0.81, 9.8, 11.2, 12.1], "log10_prefactor": 18.3}, {"step": "Rh(CO)* → Rh* + CO*", "values": "as above"}, {"step": "CO* → CO(g)", "times": "3", "values": "as above"}, {"step": "C* + H* → CH*", "values": "as above"}, {"step": "2 CH* → C2H2*", "rev-vdW-DF2": [0.46, 1.14, 0.6, 2.8, 4.3], "r²SCAN+rVV10": [0.57, 1.21, -0.1, 2.1, 3.7], "optB88-vdW": [0.4, 1.13, 0.7, 2.9, 4.4], "RPBE": [0.4, 1.13, 0.8, 2.9, 4.4], "bonds_at_the_saddle": "C–C 2.31 Å", "log10_prefactor": 12.8}, {"step": "C2H2* → C2H2(g)", "rev-vdW-DF2": [2.86, 2.86, -13.0, -7.8, -4.2], "r²SCAN+rVV10": [3.15, 3.15, -16.1, -10.4, -6.4], "optB88-vdW": [2.71, 2.71, -11.5, -6.6, -3.1], "RPBE": [2.1, 2.1, -5.0, -1.2, 1.5], "log10_prefactor": 17.3}, {"step": "2 H* → H2*", "times": "3/2", "values": "as above"}, {"step": "H2* → H2(g)", "times": "3/2", "values": "as above"}, {"step": "Rh* → Rh(s)", "values": "as above"}]}, "by_thermodynamics": {"about": "Each reactant's most favourable overall reaction by itself or with the film, whatever its rate, among the calculated solids and this network's gases, by rev-vdW-DF2's free energy at 300 °C.", "Rh(acac)(CO)2": {"reaction": "Rh(acac)(CO)2(g) → Rh(s) + 13/4 C(s) + 2 CO2(g) + 7/4 CH4(g)", "electronic energy, and free energy at 200, 300 and 400 °C with each gas at 1 bar, in eV": {"rev-vdW-DF2": [-2.56, -4.16, -4.47, -4.76], "r²SCAN+rVV10": [-2.56, -4.16, -4.46, -4.75], "optB88-vdW": [-2.48, -4.07, -4.38, -4.67], "RPBE": [-2.2, -3.8, -4.1, -4.4]}, "agreement": "The functionals agree on the sign at 300 °C, where they differ by up to 0.37 eV, or 9% of its mean size."}, "O2": {"reaction": "Rh(s) + O2(g) → RhO2(s)", "electronic energy, and free energy at 200, 300 and 400 °C with each gas at 1 bar, in eV": {"rev-vdW-DF2": [-2.83, -1.84, -1.65, -1.45], "r²SCAN+rVV10": [-3.03, -2.04, -1.85, -1.66], "optB88-vdW": [-3.05, -2.07, -1.87, -1.68], "RPBE": [-1.83, -0.85, -0.65, -0.46]}, "agreement": "The functionals agree on the sign at 300 °C, where they differ by up to 1.22 eV, or 81% of its mean size."}, "NH3": {"reaction": "NH3(g) → 3/2 H2(g) + 1/2 N2(g)", "electronic energy, and free energy at 200, 300 and 400 °C with each gas at 1 bar, in eV": {"rev-vdW-DF2": [0.84, -0.01, -0.12, -0.24], "r²SCAN+rVV10": [0.99, 0.14, 0.03, -0.09], "optB88-vdW": [0.77, -0.08, -0.19, -0.31], "RPBE": [0.8, -0.05, -0.16, -0.28]}, "agreement": "The functionals disagree on the sign at 300 °C, where they differ by up to 0.22 eV, or 176% of its mean size."}}, "decomposition_in_the_gas": {"method": "Single points in Gaussian bases in our DFT code, on PBE0-D3(BJ) structures, for the single steps that a search with the learned potential OrbMol-v2 found likeliest. Saddles have transition-state theory's rates, and bonds that break without one a ceiling, from rejoining at every collision. The rates are for 10 Pa of the vapour in 100 Pa of N2, and are forward ones alone, so less is lost where the products rejoin. Surfaces, chains and routes of several steps aren't counted, and can be far faster. Against 5 measured rates of silanes' and aluminium alkyls' eliminations at high pressure, the rates were off by a mean factor of 18.1 in ωB97M-V, 19.8 in PBE0-D3(BJ) and 86.0 in r²SCAN-D4. As free-energy barriers, in ωB97M-V, 8 differences between them of over 0.2 eV (0.68 on average) were 29% off, and 100% had the right sign. So ωB97M-V missed our pass mark (tenfold, with differences under 50% off and 85% right in sign). No transition metal's rate was checked, nor the slowing at low pressure. These rates aren't in the simulation.", "Rh(acac)(CO)2": {"no_result": "It isn't given here."}, "O2": {"fastest_at_400_°C": "O2 → 2 O", "log10 of a ceiling on the calculated channels' forward rate per second at 200, 300 and 400 °C": {"ωB97M-V": [-48.3, -38.7, -32.0], "PBE0-D3(BJ)": [-49.1, -39.4, -32.5], "r²SCAN-D4": [-51.4, -41.2, -34.1], "ωB97M(2)": [-47.9, -38.4, -31.7], "CCSD(T)": [-45.8, -36.6, -30.2]}}, "NH3": {"fastest_at_400_°C": "NH3 → NH2 + H", "log10 of a ceiling on the calculated channels' forward rate per second at 200, 300 and 400 °C": {"ωB97M-V": [-38.2, -29.6, -23.6], "PBE0-D3(BJ)": [-36.8, -28.6, -22.7], "r²SCAN-D4": [-36.3, -28.1, -22.3], "ωB97M(2)": [-38.4, -29.8, -23.8], "CCSD(T)": [-37.9, -29.4, -23.5]}}}}, "simulated_growth": {"about": "Simulated every 25 °C. Growth is the metal's atoms a nm² in the last cycle, and counts from 0.15. It's unlimited, as in chemical vapour deposition, if it's over 30 or if a dose of the precursor by itself still deposits over a quarter as much after 200 to 1,900 s of it, on the shared steps, which lack any traps or routes that this cycle's add. That deposit may then still be changing, by tenfold or more. What one reactant deposits otherwise is named at about that share, and etching is a net loss of the metal. Such rates assume an endless supply of gas. Self-limited growth needn't be saturated, since the cycle may clear the residues that stop a reactant by itself. A window is where growth is self-limited, the metal's share of the deposit is within 9 at.% of the film's, the precursor doesn't go on depositing with its residues, and no foreign solid is named. One is named only if it's favoured at the end of every dose (in unlimited growth, of the precursor's), among the elements and the incomplete set of compounds, nearly all binary, that were calculated. The face also has to hold over one atom a nm² of each of its foreign elements, even if only in whole ligands, so a solid may be favoured within a window too. Of several, the one that gains most for each of its atoms is named, though another may be more stable. Where the cycles swing, and no solid passes that test in all of them, one that passes it in over half of them is named. All four functionals put every checked deposition from a halide, a carbonyl or RuO4 too far uphill, by about half of its enthalpy's mean size, so a lack of growth, or etching, may be false even where they agree.", "doubt": "Its outcome depends on steps whose tops weren't found. The precursor's carbon has no sink in the model's main runs, so any that stays shuts the face, and limits the growth by assumption. A lack of deposition by the precursor alone, or a window's upper end, is therefore no sign that it's stable. In the other limit, if its carbon can also become graphite with no barrier, which may be too easy, the precursor alone first goes on depositing at 150 °C in rev-vdW-DF2. Only bare C atoms and chains become graphite, so any other fragments can jam the face, and delay that by over 100 K. RhO2 leaves as fast as its vapour pressure in the model allows at 350 to 400 °C in RPBE. That rate is an upper bound, and the pressure can be several powers of ten off, so any etching, onset or end of growth there is unsure. Whether rev-vdW-DF2 has a window rests on which adsorbates are assumed to crowd each other.", "rev-vdW-DF2": {"°C": [100, 150, 200, 250, 300, 350, 400], "Rh in a cycle": [1.8, 3.3, 4.5, 4.5, 6.6, 17, 52], "Rh from the precursor alone, with no sink for its carbon": [0.0079, 0, 0.009, 0.26, 1.7, 11, 47], "Rh from the precursor alone, if its residues can form solids, and its carbon graphite, with no barrier": [0.013, 1.1, 26, 460, 4900, 30000, 100000], "still_changing_in_the_last_cycle": "75 °C", "C left in broken ligands by its first dose": [5.2, 6.8, 14, 12, 11, 11, 11], "at_50_°C_where_the_cycles_give_no_growth": {"left_on_each_nm2": {"O*": 9.8, "CH*": 2.5, "RhO(acac)*": 1.1, "CH3C*": 0.59}, "most_limiting_step": "CH* + O* → HCO*, in the dose and purge of O2. Its barrier on the bare face is 1.68 eV. Made ten times faster both ways, it raises the growth a few cycles later from 0.015 to 0.048, the most of 29 tried that pile up no residue. Over the last 20 of 200 more cycles the mean growth is 0.029 with that haste, and 0.015 without."}}, "r²SCAN+rVV10": {"outcomes": {"50 to 75 °C": "no growth of Rh, with solid C favoured", "100 to 175 °C": "self-limited growth, with solid C favoured", "200 to 325 °C": "self-limited growth", "350 to 650 °C": "unlimited growth, with solid C favoured"}, "°C": [100, 150, 200, 250, 300, 350, 400], "Rh in a cycle": [0.18, 1.5, 3.9, 4.8, 4.8, 7.6, 20], "Rh from the precursor alone, with no sink for its carbon": [0, 0.029, 0, 0.042, 0.4, 2.4, 14], "Rh from the precursor alone, if its residues can form solids, and its carbon graphite, with no barrier": [0.0082, 0.077, 3.3, 69, 860, 7000, 40000], "still_changing_in_the_last_cycle": "50 °C", "C left in broken ligands by its first dose": [8.6, 6.2, 9.4, 14, 12, 12, 12], "at_75_°C_where_the_cycles_give_no_growth": {"left_on_each_nm2": {"O*": 14, "CH3C*": 4.8, "H*": 2.2, "CH*": 2.0}, "most_limiting_step": "None was found within a few cycles, but making CH* + O* → HCO* ten times faster both ways helps later. Over the last 20 of 200 more cycles the mean growth is 0.033 with that haste, and 0.02 without. No other step was followed so long."}}, "optB88-vdW": {"outcomes": {"50 °C": "no growth of Rh, with solid C favoured", "75 to 100 °C": "self-limited growth, with solid C favoured", "125 to 225 °C": "self-limited growth", "250 to 650 °C": "unlimited growth, with solid C favoured"}, "°C": [100, 150, 200, 250, 300, 350, 400], "Rh in a cycle": [2.1, 4.0, 5.3, 6.7, 26, 150, 510], "Rh from the precursor alone, with no sink for its carbon": [0.021, 0, 0.16, 2.5, 22, 140, 510], "Rh from the precursor alone, if its residues can form solids, and its carbon graphite, with no barrier": [0.02, 2.9, 15, 160, 2500, 26000, 120000], "still_changing_in_the_last_cycle": "75 °C", "C left in broken ligands by its first dose": [9.2, 9.7, 15, 12, 11, 10, 10], "at_50_°C_where_the_cycles_give_no_growth": {"left_on_each_nm2": {"O*": 9.6, "CH3C(O)O*": 1.8, "CH*": 1.3, "RhO(acac)*": 0.63}, "most_limiting_step": "The face is still slowly filling with O, of which the doses remove less than they bring."}}, "RPBE": {"outcomes": {"50 to 150 °C": "no growth of Rh, with solid C favoured", "175 to 200 °C": "self-limited growth, with solid C favoured", "225 to 400 °C": "self-limited growth", "425 to 650 °C": "etching"}, "°C": [100, 150, 200, 250, 300, 350, 400], "Rh in a cycle": [0, 0.096, 0.69, 1.3, 1.4, 1.6, 0.79], "Rh from the precursor alone, with no sink for its carbon": [0.0064, 0, 0, 0, 0, 0, 0], "Rh from the precursor alone, if its residues can form solids, and its carbon graphite, with no barrier": [0.021, 0.55, 3.9, 23, 150, 210, 120], "C left in broken ligands by its first dose": [1.8, 1.8, 2.5, 3.0, 2.8, 2.6, 2.5], "at_150_°C_where_the_cycles_give_no_growth": {"left_on_each_nm2": {"O*": 7.9, "C*": 2.5, "CH*": 0.37, "RhO(acac)*": 0.32}, "most_limiting_step": "CH* + O* → HCO*, in the dose and purge of O2. Its barrier on the bare face is 1.66 eV. Made ten times faster both ways, it raises the growth a few cycles later from 0.096 to 0.28, the most of 29 tried that pile up no residue. Over the last 20 of 200 more cycles the mean growth is 0.28 with that haste, and 0.096 without."}}, "rev-vdW-DF2, if every adsorbate crowds every other": {"50 to 150 °C": "no growth of Rh, with solid C favoured", "175 °C": "self-limited growth, with solid C favoured", "200 °C": "no growth of Rh, with solid RhO2 favoured", "225 °C": "no growth of Rh, with solid C favoured", "250 to 375 °C": "no growth of Rh, with solid RhO2 favoured", "400 to 650 °C": "unlimited growth, with solid C favoured"}}, "one_simulated_cycle": {"about": "Cycle 5 of rev-vdW-DF2's simulation at 200 °C, on each nm². Only the largest amounts are given.", "doses": [{"dose": "Rh(acac)(CO)2", "gases_given_off_less_taken_up": {"CO2(g)": 9.1, "CO(g)": 8.3, "H2(g)": 8.0, "Rh(acac)(CO)2(g)": -4.5, "H2O(g)": 0.25, "CH2CO(g)": 0.11, "C2H2(g)": 0.0097}, "left_after_its_purge": {"CH3C*": 3.7, "O*": 2.4, "CHC*": 1.9, "CH*": 1.5, "CCO*": 0.48, "CH2C*": 0.063}}, {"dose": "O2", "gases_given_off_less_taken_up": {"O2(g)": -20, "CO2(g)": 14, "H2O(g)": 4.7, "H2(g)": 2.6}, "left_after_its_purge": {"O*": 12}}, {"dose": "NH3", "gases_given_off_less_taken_up": {}, "left_after_its_purge": {"O*": 12}}]}, "simulated_window_up_to_400_°C": {"rev-vdW-DF2": "125 to 275 °C", "r²SCAN+rVV10": "200 to 325 °C", "optB88-vdW": "125 to 225 °C", "RPBE": "225 to 400 °C", "agreement": "All have one, and share 225 °C.", "rev-vdW-DF2, if every adsorbate crowds every other": "none", "rev-vdW-DF2, if the steps whose tops weren't found have no barrier": "150 to 275 °C", "what the precursor's own deposition leaves of each window if its carbon can also become graphite with no barrier": {"rev-vdW-DF2": "125 °C", "r²SCAN+rVV10": "none", "optB88-vdW": "125 °C", "RPBE": "none"}, "caveat": "Within rev-vdW-DF2's window, a long dose of the precursor by itself favours solid C. It might go on decomposing on that solid, which the model can't show, so a real window may end far lower.", "solids_within_a_cycle": "At 200 °C rev-vdW-DF2 favours solid C after Rh(acac)(CO)2, by 1.11 eV an atom; and RhO2 after O2, by 0.37 eV an atom; and RhO2 after NH3, by 0.37 eV an atom. The model keeps such atoms on top, for another dose to remove, so a real film may be less pure, or that solid.", "self-limited growth, without the window's other conditions": {"rev-vdW-DF2": "75 to 275 °C", "r²SCAN+rVV10": "100 to 325 °C", "optB88-vdW": "75 to 225 °C", "RPBE": "175 to 400 °C"}}}